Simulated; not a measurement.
{"material": "amorphous Nb₀.₈Ti₀.₂O₂.₄ on monolayer WS₂", "family": "amorphous insulators on monolayer channels", "design": {"channel": "WS2", "host": "Nb", "guest": "Ti", "share": 0.2, "nitrogen": 0}, "what": "one cell of amorphous Nb₀.₈Ti₀.₂O₂.₄", "formula": "Nb24Ti6O72", "method": "Quenched from the melt with the learned potential PET-MAD, which also gave the vibrations, and relaxed with its cell in r²SCAN (our DFT code). The gap with vibrations is from one snapshot, so its difference from the gap at rest is noisy. A gap is at Γ. It passes over one filled level for every 20 anions, and up to as many empty ones that are spread over fewer than ten atoms. The number of empty levels that are passed over is 0 in r²SCAN, 0 in HSE06, and in dielectric-dependent PBE0 0 at rest and 1 in the snapshot. So those four gaps may not all end on the same level. With no empty level passed over in each, and the same filled ones, the gaps would be 3.47, 4.54, 5.10 and 4.61 eV. Our DFT code is version 0.2.0, and VASP is version 6.6.1, in our patched build r10. PET-MAD gives forces in two ways, as the gradient of its energy and by a quicker direct prediction, which needn't agree with it. This cell was quenched with the gradient, and the glasses in the method's own check against measurements with the direct forces. The optical permittivity is from r²SCAN in VASP.", "check_against_measurements": {"summary": "This method failed its check, against 20 barriers for holes by photoemission on MoS₂ and WS₂ of one or more layers. A change of insulator was 1.31 eV off (root mean square), where 0.5 was allowed and predicting no change gives 1.28. The values were 1.0 eV off, and the worst, one each of TiO₂ and ZnO, 2.5 eV. Three changes of channel on silica were 0.95 eV off, against 0.57. Six conduction edges by internal photoemission were from 0.4 eV too low to 1.4 eV too high. These figures are from before hydrogen was tethered to the anions in the melt. The channel's gap, which the barrier for electrons subtracts, is unchecked, as are the density, the permittivity and the bonds.", "properties": {}}, "caveats": ["By our own rule, a cell is partly crystallised if its cations' strongest Bragg peak is over half a perfect crystal's. Glassy ones have 0.15 to 0.4 of it, and some lie between.", "The hybrid's gaps of these glasses can miss those of real films by about 2 eV either way. Silica's is 9.9 eV against a measured 8.9 (Afanas'ev and Stesmans, 2000)."], "quench_ps": 14.4, "partly_crystallised": false, "density_g_cm3": 3.839, "optical_permittivity_zz": 4.395, "gap_ev": {"r2scan": 3.47, "hse06": 4.539, "dielectric_dependent_pbe0": 5.098, "dielectric_dependent_pbe0_with_vibrations": 4.719}, "cations": {"Nb": {"anions_around": 5.542, "median_bond_angstrom": 1.957}, "Ti": {"anions_around": 5.167, "median_bond_angstrom": 1.926}}, "largest_force_left_ev_angstrom": 0.032, "structure_from_learned_potential": {"lattice_angstrom": [[11.864, 0.0, 0.0], [0.0, 11.864, 0.0], [0.0, 0.0, 11.864]], "sites_fractional": [["O", 0.6305, 0.5327, 0.4888], ["Nb", 0.4485, 0.9185, 0.2636], ["Nb", 0.1562, 0.1931, 0.6129], ["Nb", 0.0827, 0.7758, 0.3337], ["O", 0.4784, 0.0045, 0.6005], ["O", 0.7427, 0.1602, 0.0452], ["O", 0.0132, 0.1866, 0.3145], ["Nb", 0.6293, 0.3274, 0.7492], ["Nb", 0.1004, 0.3254, 0.8943], ["O", 0.6239, 0.914, 0.252], ["O", 0.0955, 0.8382, 0.4967], ["O", 0.0151, 0.6407, 0.393], ["Nb", 0.3098, 0.1292, 0.3569], ["Ti", 0.7291, 0.4065, 0.4921], ["O", 0.7965, 0.0148, 0.627], ["O", 0.7415, 0.2596, 0.8679], ["O", 0.1738, 0.0118, 0.6781], ["O", 0.4874, 0.0058, 0.1222], ["Nb", 0.4925, 0.5718, 0.4234], ["O", 0.367, 0.5474, 0.2984], ["Ti", 0.6375, 0.0151, 0.6418], ["Nb", 0.6924, 0.1004, 0.888], ["O", 0.4227, 0.6725, 0.5251], ["O", 0.316, 0.8758, 0.6097], ["O", 0.4676, 0.741, 0.7143], ["O", 0.4966, 0.3257, 0.6677], ["O", 0.331, 0.482, 0.6517], ["O", 0.2096, 0.3158, 0.5345], ["O", 0.6268, 0.3323, 0.3989], ["Nb", 0.087, 0.2873, 0.2056], ["O", 0.0436, 0.5879, 0.0231], ["O", 0.3015, 0.9835, 0.2816], ["Ti", 0.3691, 0.3425, 0.5697], ["O", 0.0972, 0.2685, 0.7399], ["O", 0.0093, 0.845, 0.7257], ["O", 0.8664, 0.0359, 0.385], ["O", 0.9202, 0.7955, 0.9765], ["Nb", 0.8229, 0.2973, 0.0221], ["O", 0.3133, 0.1838, 0.6666], ["O", 0.1821, 0.1793, 0.918], ["O", 0.2228, 0.0944, 0.476], ["O", 0.2941, 0.6021, 0.0825], ["Nb", 0.968, 0.0465, 0.256], ["O", 0.4701, 0.8619, 0.4127], ["O", 0.8443, 0.9934, 0.1659], ["O", 0.2158, 0.7376, 0.2942], ["Nb", 0.6491, 0.5468, 0.976], ["O", 0.8357, 0.0254, 0.8644], ["O", 0.7764, 0.6294, 0.0233], ["Nb", 0.4599, 0.9872, 0.9632], ["O", 0.1725, 0.7485, 0.9196], ["O", 0.0691, 0.4186, 0.2846], ["Ti", 0.3398, 0.0288, 0.679], ["O", 0.0661, 0.941, 0.3025], ["O", 0.414, 0.7892, 0.178], ["O", 0.9241, 0.2876, 0.1403], ["O", 0.6008, 0.4341, 0.8643], ["O", 0.9887, 0.7607, 0.1962], ["O", 0.7229, 0.4009, 0.6532], ["Nb", 0.9074, 0.8818, 0.8479], ["O", 0.624, 0.9686, 0.7953], ["O", 0.6615, 0.1488, 0.2545], ["O", 0.6419, 0.1572, 0.7265], ["O", 0.0535, 0.9698, 0.9118], ["O", 0.2336, 0.2288, 0.2595], ["Nb", 0.686, 0.0184, 0.1569], ["Nb", 0.4218, 0.6295, 0.1826], ["Nb", 0.1448, 0.8536, 0.6389], ["O", 0.8086, 0.2582, 0.5105], ["O", 0.2034, 0.701, 0.6718], ["O", 0.8883, 0.5618, 0.2044], ["Nb", 0.2021, 0.6109, 0.9541], ["O", 0.0741, 0.0964, 0.1244], ["O", 0.4703, 0.0824, 0.3206], ["Nb", 0.3416, 0.6286, 0.6969], ["O", 0.0089, 0.1356, 0.5654], ["Nb", 0.6041, 0.7978, 0.7941], ["O", 0.4188, 0.2218, 0.4518], ["O", 0.6618, 0.9732, 0.0057], ["Nb", 0.5804, 0.1823, 0.3889], ["O", 0.5308, 0.1251, 0.9279], ["O", 0.3347, 0.6022, 0.8486], ["Nb", 0.9274, 0.667, 0.0839], ["O", 0.5504, 0.6423, 0.2926], ["O", 0.1297, 0.3318, 0.0602], ["O", 0.9456, 0.3323, 0.9175], ["O", 0.425, 0.4316, 0.4646], ["O", 0.3761, 0.001, 0.8173], ["O", 0.1566, 0.4658, 0.8688], ["Ti", 0.4645, 0.839, 0.5643], ["O", 0.617, 0.8498, 0.6245], ["O", 0.7295, 0.4162, 0.0482], ["O", 0.2988, 0.984, 0.0151], ["Nb", 0.8596, 0.1144, 0.5215], ["Ti", 0.9549, 0.5173, 0.3308], ["Nb", 0.155, 0.0471, 0.9935], ["O", 0.5082, 0.8394, 0.9196], ["O", 0.6527, 0.0977, 0.4946], ["O", 0.5298, 0.5667, 0.0732], ["O", 0.8508, 0.4634, 0.4263], ["O", 0.6267, 0.6535, 0.8563], ["O", 0.7741, 0.8117, 0.799]]}, "structure_after_r2scan": {"lattice_angstrom": [[11.119, 0.447, 0.031], [0.447, 11.82, -0.341], [0.031, -0.341, 12.102]], "sites_fractional": [["O", 0.6426, 0.5537, 0.509], ["Nb", 0.4887, 0.9069, 0.2756], ["Nb", 0.1476, 0.1946, 0.6241], ["Nb", 0.0956, 0.7713, 0.3266], ["O", 0.4747, 0.9891, 0.6161], ["O", 0.7354, 0.1649, 0.0477], ["O", 0.0206, 0.1865, 0.3064], ["Nb", 0.635, 0.3201, 0.7455], ["Nb", 0.1051, 0.3279, 0.9056], ["O", 0.6669, 0.9203, 0.2544], ["O", 0.0858, 0.8556, 0.4739], ["O", 0.0292, 0.6473, 0.3955], ["Nb", 0.3232, 0.1286, 0.363], ["Ti", 0.7331, 0.4154, 0.5015], ["O", 0.8156, 0.9982, 0.6122], ["O", 0.7522, 0.2515, 0.872], ["O", 0.1624, 0.0207, 0.6675], ["O", 0.5074, 0.0203, 0.1403], ["Nb", 0.4953, 0.5451, 0.4281], ["O", 0.3163, 0.4929, 0.1696], ["Ti", 0.6498, 0.0036, 0.6424], ["Nb", 0.7037, 0.0934, 0.8893], ["O", 0.4181, 0.6704, 0.5205], ["O", 0.315, 0.8563, 0.6343], ["O", 0.4884, 0.7326, 0.7072], ["O", 0.5029, 0.3254, 0.6538], ["O", 0.3488, 0.5028, 0.6587], ["O", 0.2032, 0.327, 0.5631], ["O", 0.5938, 0.3763, 0.4097], ["Nb", 0.0965, 0.2852, 0.2045], ["O", 0.0212, 0.5862, 0.0285], ["O", 0.3265, 0.9799, 0.2978], ["Ti", 0.3588, 0.3625, 0.5652], ["O", 0.0841, 0.2766, 0.7505], ["O", 0.0035, 0.8632, 0.7135], ["O", 0.893, 0.0243, 0.3801], ["O", 0.9015, 0.8024, 0.0095], ["Nb", 0.8126, 0.3023, 0.0279], ["O", 0.3086, 0.17, 0.687], ["O", 0.1798, 0.1728, 0.9112], ["O", 0.2201, 0.1138, 0.476], ["O", 0.2431, 0.684, 0.0541], ["Nb", 0.9934, 0.0432, 0.2421], ["O", 0.5026, 0.8455, 0.4202], ["O", 0.8619, 0.0052, 0.1569], ["O", 0.2433, 0.7078, 0.2831], ["Nb", 0.6271, 0.5527, 0.9716], ["O", 0.8533, 0.009, 0.8738], ["O", 0.7459, 0.6373, 0.0457], ["Nb", 0.4776, 0.9836, 0.979], ["O", 0.0584, 0.7144, 0.8616], ["O", 0.0787, 0.42, 0.2876], ["Ti", 0.3326, 0.018, 0.7054], ["O", 0.1029, 0.9291, 0.2756], ["O", 0.456, 0.7901, 0.1852], ["O", 0.9224, 0.2932, 0.1416], ["O", 0.5907, 0.4291, 0.8591], ["O", 0.9796, 0.7605, 0.2154], ["O", 0.742, 0.3814, 0.6536], ["Nb", 0.934, 0.8521, 0.8692], ["O", 0.6371, 0.961, 0.793], ["O", 0.6661, 0.1697, 0.2621], ["O", 0.6491, 0.1485, 0.7335], ["O", 0.0848, 0.9363, 0.9217], ["O", 0.2525, 0.222, 0.2555], ["Nb", 0.6875, 0.0342, 0.1576], ["Nb", 0.3612, 0.6274, 0.1673], ["Nb", 0.1304, 0.8595, 0.6197], ["O", 0.7665, 0.2485, 0.4609], ["O", 0.177, 0.6991, 0.6347], ["O", 0.8752, 0.5706, 0.2268], ["Nb", 0.1718, 0.6239, 0.9284], ["O", 0.0897, 0.0963, 0.1125], ["O", 0.4989, 0.0795, 0.354], ["Nb", 0.335, 0.656, 0.679], ["O", 0.9859, 0.1629, 0.5674], ["Nb", 0.626, 0.7865, 0.7903], ["O", 0.4221, 0.2428, 0.456], ["O", 0.6698, 0.9726, 0.0057], ["Nb", 0.5965, 0.205, 0.4033], ["O", 0.5243, 0.12, 0.9309], ["O", 0.3008, 0.658, 0.8324], ["Nb", 0.9018, 0.6689, 0.1018], ["O", 0.4896, 0.5946, 0.2895], ["O", 0.1403, 0.3266, 0.0638], ["O", 0.9425, 0.3515, 0.9342], ["O", 0.3664, 0.4568, 0.4511], ["O", 0.3477, 0.9963, 0.8499], ["O", 0.1794, 0.4625, 0.8836], ["Ti", 0.4826, 0.8269, 0.566], ["O", 0.6412, 0.8371, 0.6215], ["O", 0.7036, 0.4236, 0.0544], ["O", 0.3189, 0.9746, 0.0493], ["Nb", 0.8475, 0.1045, 0.5081], ["Ti", 0.958, 0.5242, 0.3426], ["Nb", 0.1808, 0.0379, 0.9839], ["O", 0.5258, 0.8347, 0.9155], ["O", 0.6531, 0.0955, 0.5103], ["O", 0.4869, 0.5932, 0.0428], ["O", 0.8681, 0.4584, 0.444], ["O", 0.6463, 0.6389, 0.8452], ["O", 0.7999, 0.7897, 0.8026]]}, "run_times": ["r²SCAN and HSE06 on the channel in our DFT code, 2 runs (3 to 12 atoms): 22 to 28 s each on 16 vCPUs (AMD EPYC, Intel Xeon).", "melt and quench of the film with PET-MAD, 16 runs (114 atoms): 836 to 2,286 s each on 4 vCPUs (AMD EPYC, Intel Xeon).", "relaxation of the sheet on the film with PET-MAD and D3, 16 runs (150 atoms): 235 to 990 s each on 4 vCPUs (AMD EPYC, Intel Xeon).", "r²SCAN+rVV10 relaxation of the stack in our DFT code, 16 runs (150 atoms): 60 to 110 s each on 16 vCPUs (AMD EPYC).", "melt, quench and vibrations of the glass with PET-MAD, on its energy's gradient, 6 runs (102 atoms): 1,622 to 1,742 s each on 4 vCPUs (Intel Xeon).", "r²SCAN relaxation of the glass in our DFT code, 6 runs (102 atoms): 214 to 2,895 s each on 16 vCPUs (AMD EPYC, Intel Xeon).", "levels of the glass in our DFT code, once with HSE06 and twice with dielectric-dependent PBE0, 6 runs (102 atoms): 273 to 605 s each on 16 vCPUs (AMD EPYC, Intel Xeon)."]}